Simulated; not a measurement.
{"formula": "C46H26Cl6", "space_group": "P-1", "property": "band gap", "method": {"name": "HSE06, without phonons or spin–orbit coupling, but for the values that name the coupling", "program": "dft", "known_error": ""}, "notes": ["The change that spin–orbit coupling makes to the gap is from HSE06 made self-consistent with it.", "Coordinates of k are in the reciprocal axes of the conventional cell."], "structure": {"cell": {"a": 8.93, "b": 9.79, "c": 11.288, "alpha": 107.76, "beta": 111.5, "gamma": 91.93}, "sites": [["C", "2i", 0.0381, 0.1464, 0.4092], ["C", "2i", 0.0513, 0.0002, 0.3774], ["C", "2i", 0.0697, 0.6438, 0.5806], ["C", "2i", 0.0737, 0.2517, 0.7416], ["C", "2i", 0.0758, 0.7085, 0.32], ["C", "2i", 0.09, 0.1038, 0.7149], ["C", "2i", 0.0994, 0.3939, 0.5098], ["C", "2i", 0.1086, 0.8016, 0.6438], ["C", "2i", 0.1676, 0.2598, 0.5033], ["C", "2i", 0.1696, 0.5379, 0.5909], ["C", "2i", 0.1867, 0.8458, 0.1025], ["C", "2i", 0.2037, 0.9613, 0.4434], ["C", "2i", 0.2124, 0.8119, 0.4128], ["C", "2i", 0.2376, 0.0511, 0.7696], ["C", "2i", 0.2473, 0.9037, 0.7367], ["C", "2i", 0.3189, 0.2217, 0.5665], ["C", "2i", 0.3344, 0.0755, 0.5385], ["C", "2i", 0.3429, 0.5751, 0.6867], ["C", "2i", 0.3305, 0.3653, 0.1317], ["C", "2i", 0.3832, 0.5871, 0.8215], ["C", "2i", 0.3697, 0.375, 0.2655], ["C", "2i", 0.4677, 0.5959, 0.6444], ["C", "2i", 0.4545, 0.3837, 0.0885], ["H", "2i", 0.0852, 0.5939, 0.2976], ["H", "2i", 0.1058, 0.8463, 0.1546], ["H", "2i", 0.1788, 0.335, 0.8104], ["H", "2i", 0.204, 0.3425, 0.0614], ["H", "2i", 0.2739, 0.3585, 0.2999], ["H", "2i", 0.2865, 0.5747, 0.8557], ["H", "2i", 0.3269, 0.778, 0.461], ["H", "2i", 0.3465, 0.1292, 0.8406], ["H", "2i", 0.3628, 0.8704, 0.7825], ["H", "2i", 0.4229, 0.3036, 0.6402], ["H", "2i", 0.4508, 0.0469, 0.5907], ["H", "2i", 0.4367, 0.5885, 0.5401], ["H", "2i", 0.4257, 0.3754, -0.0157], ["Cl", "2i", 0.0665, 0.8099, 0.9288], ["Cl", "2i", 0.3045, 0.7059, 0.1239], ["Cl", "2i", 0.311, 0.0184, 0.1751]], "relaxed_in": "r²SCAN+rVV10", "starting_structure": "a measured one from the Crystallography Open Database"}, "values": {"band_gap_eV": 0.43, "gap_type": "direct", "valence_top_at": "zone-boundary point k = (0.5, 0.5, −0.5)", "conduction_bottom_at": "zone-boundary point k = (0.5, 0.5, −0.5)", "least_direct_gap_eV": 0.43, "band_gap_with_spin_orbit_eV": 0.43, "least_direct_gap_with_spin_orbit_eV": 0.43}, "ground_state": {"method": "r²SCAN+rVV10", "program": "dft", "energy_above_hull_meV_per_atom": 183, "band_gap_eV": 0.25, "magnetic_order": "none"}, "notes_on_the_results": {"notes": ["The valence bands are as high at the zone-boundary point k = (0, 0.5, −0.5), to within 0.01 eV."]}, "run_times": {"this_property": ["HSE06 single point with band energies, 2 runs (78 atoms, 8 k-points): 58 s (bands at 6 k-points) and 73 s (bands at 7 k-points) on 32 vCPUs (Intel Xeon).", "r²SCAN+SOC single point with band energies (78 atoms, 18 k-points, with a search for the band edges over many further k-points): 39 s on 16 vCPUs (AMD EPYC).", "HSE06+SOC single point with band energies, 2 runs (78 atoms, 8 k-points): 6.3 min (bands at 2 k-points) and 12 min (bands at 7 k-points) on 32 vCPUs (Intel Xeon).", "r²SCAN single point, 2 runs (78 atoms): 13 s (12 k-points) and 32 s (48 k-points) on 16 vCPUs (Intel Xeon).", "r²SCAN single point with band energies, 2 runs (78 atoms, 36 k-points): 64 s (bands at 124 k-points) and 67 s (bands at 89 k-points) on 16 vCPUs (Intel Xeon).", "Together these used 12 vCPU-hours."]}}